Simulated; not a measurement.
{"material": "amorphous SiO₂/largely crystalline HfO₂ with an oxide layer of 50% Ag and 50% Y, at 10.9×10¹⁴ cations/cm²", "family": "thinner and thicker dipole layers between amorphous silica and largely crystalline hafnia", "design": {"dopant": "Ag", "codopant": "Y", "share": 50, "cations": 12}, "added_cations_1e14_per_cm2": {"Ag": 5.44, "Y": 5.44}, "method": "Learned potentials made this structure. NEP89 quenched the two films, and PET-MAD relaxed them, and then, with every mass set to 25 u, melted the middle of the stack at 5000 K, held it at 3200 K for 4.5 ps, cooled it to 1400 K in 9 ps and then to 100 K, and relaxed it. r²SCAN at 500 eV (PAW, Γ point, dipole correction) then relaxed it for up to 12 steps, towards 0.12 eV/Å. Atoms tagged 0 stayed where the potentials put them, and those tagged 2 moved as one body. The undoped stacks' and crystalline oxides' values were calculated beforehand in the DFT code, with the same PAW files. A threshold shift is the vacuum step of a blank, which is the same stack with a layer of HfO₂, less this stack's. The blank's layer has as many cations as this one. What HSE06 adds to the blank is taken from a blank with eight. No cell was tested for whether bonds still join the silica to the hafnia.", "check_against_measurements": "At this dose the method failed its check. With La, Al and Y, mean shifts from the blank were 0.37 V off, where predicting no shift gives 0.29, though the three came out in the measured order. From the stack with no layer, which wasn't the check's zero, they were 0.20 V off. The measured values were interpolated or scaled from other doses, and the other elements and quantities are unchecked at this one. No measured shift was compared for Ag. Measured with Y alone, in other stacks: −0.14 V for 0.1 nm of its oxide, and −0.22 V for 0.7 nm (Zheng et al., IEEE Transactions on Electron Devices, 2022).", "limits": "There is no silicon channel, gate metal or fixed charge, and the layer was put at the interface by hand. The potentials have no explicit long-range electrostatics. PET-MAD's energies favour large dipoles more than r²SCAN's do, so it probably exaggerates differences between layers. The slab's free faces can set its gap. The melt's height is fixed by an assumed volume for each oxide, which the added thickness mostly repeats.", "note": "This is one small glass. Its step scatters from glass to glass by 0.6 to 1.2 V, depending on the layer, so only the mean of many is a prediction. A state's shares are as the DFT code divides it among the atoms, and another division would give other shares.", "zero_of_the_shifts": "The blank only adds HfO₂ to HfO₂, which should shift nothing, yet its vacuum step lies 0.41 ± 0.05 V from that of the stack with no layer, for an unknown cause. So the zero of these shifts is unsure by about that much, and those from the blank were mostly more negative than the measured ones.", "threshold_shift_of_all_cells_V": {"mean": -1.019, "standard_error": 0.088, "cells": 117, "mean_from_the_stack_with_no_layer": -0.579}, "r2SCAN": {"vacuum_step_hafnia_less_silica_eV": -0.316, "slab_gap_eV": 2.749, "highest_filled_state_shares": {"Si": 0.02, "O": 0.4, "Hf": 0.01, "Ag": 0.57, "Y": 0.01}, "lowest_empty_state_shares": {"Si": 0.04, "O": 0.49, "Hf": 0.03, "Ag": 0.38, "Y": 0.05}, "threshold_shift_V": -1.446, "largest_force_left_eV_per_angstrom": 0.098, "dopants": {"Ag": {"effective_coordination_number": 2.95, "oxygen_bond_angstrom": 2.29, "share_of_its_oxygens_on_Si": 0.56, "share_of_its_oxygens_on_Hf": 0.38}, "Y": {"effective_coordination_number": 5.2, "oxygen_bond_angstrom": 2.271, "share_of_its_oxygens_on_Si": 0.39, "share_of_its_oxygens_on_Hf": 0.65}}, "Si_O_Si_bridges": 42, "oxygens_on_one_Si": 12, "O_O_bonds": 0}, "structure_from_the_learned_potentials": {"cell_angstrom": [10.5, 10.5, 30.0], "elements": "Si O O Si O O O O O O O O O O Si O O O O Si O Si O Si O O O Si O O Si O Si Si O O O O O Si O O Si Si Si Si Si O O O O O O Si Si O O O Si Si Si Si O O O O O O Si Si O O O O Hf O O Hf Hf O O Hf O O O O O Hf Hf O O Hf Hf O O Hf O O O O O Hf O O O Hf Hf Hf O O Hf O O O Hf O O O O O O O O Hf O Hf Hf Hf Hf O O O O O O O O Hf Hf Hf Hf O O O O Ag O Y Y Y Ag Y O O Ag O O O O Ag O Ag O O Y Ag Y O", "tags": "100111110011010010000000101011011001100100010100000110010011110011111001221221222221111112221121211121212221121212221122112211212111221212221111111111111111111111111111", "positions_angstrom": [[5.221, 5.022, 9.879], [6.033, 1.217, 6.324], [3.886, 8.082, 8.64], [0.272, 4.646, 17.703], [1.134, 3.283, 10.637], [7.542, 7.113, 12.104], [10.468, 0.983, 9.389], [6.439, 4.034, 10.337], [4.447, 2.524, 8.051], [1.002, 2.716, 5.287], [1.844, 5.642, 11.442], [6.107, 2.629, 13.545], [8.086, 0.843, 8.01], [1.477, 7.724, 9.788], [3.244, 1.565, 8.58], [6.092, 9.52, 7.856], [9.271, 6.168, 13.918], [9.304, 9.105, 8.059], [6.905, 5.936, 6.053], [1.547, 9.244, 5.891], [5.449, 5.414, 8.303], [9.769, 4.477, 8.52], [0.288, 3.91, 7.42], [2.596, 6.413, 6.014], [6.282, 0.338, 12.186], [10.462, 9.365, 5.612], [8.552, 9.939, 10.377], [6.982, 0.121, 7.026], [2.889, 3.461, 12.663], [3.774, 4.342, 10.265], [2.14, 1.703, 5.902], [8.636, 4.789, 11.721], [5.919, 6.842, 12.247], [4.805, 9.402, 8.827], [7.857, 9.764, 5.958], [8.888, 3.472, 9.432], [10.091, 7.034, 11.528], [8.753, 5.523, 7.83], [1.642, 5.239, 5.416], [2.431, 4.127, 11.231], [5.622, 3.816, 6.151], [9.032, 7.354, 5.995], [8.516, 5.862, 6.266], [7.105, 1.576, 12.779], [4.952, 2.414, 6.5], [1.032, 1.62, 10.488], [9.152, 8.893, 6.424], [4.192, 6.049, 5.994], [2.104, 0.169, 5.35], [2.278, 7.878, 5.309], [9.487, 4.816, 5.405], [2.633, 1.507, 10.055], [0.895, 0.964, 11.935], [5.515, 5.344, 6.667], [2.284, 7.912, 8.391], [5.18, 9.506, 10.371], [2.138, 6.531, 7.569], [2.01, 1.713, 7.538], [9.143, 0.024, 9.028], [0.764, 6.47, 10.544], [8.913, 6.263, 12.363], [7.963, 3.668, 10.756], [3.814, 0.082, 8.418], [1.738, 9.137, 7.494], [0.108, 5.481, 9.478], [7.965, 2.295, 11.612], [5.427, 6.407, 10.736], [3.75, 10.34, 12.674], [5.065, 9.811, 11.953], [0.465, 4.179, 5.83], [3.65, 2.209, 5.552], [5.349, 8.328, 12.622], [7.238, 10.122, 24.646], [1.991, 3.11, 24.664], [6.667, 8.248, 20.551], [1.991, 10.115, 24.652], [4.434, 6.607, 24.713], [2.96, 8.309, 20.608], [5.863, 3.111, 23.172], [9.678, 3.114, 24.71], [7.238, 3.118, 24.64], [0.618, 10.116, 23.18], [9.68, 6.618, 24.704], [1.222, 3.326, 17.797], [0.864, 5.732, 18.796], [1.429, 1.038, 19.533], [3.406, 3.455, 20.931], [6.172, 1.756, 15.478], [4.994, 4.843, 20.355], [1.99, 6.618, 24.662], [4.434, 3.105, 24.708], [0.62, 3.117, 23.189], [1.956, 4.878, 20.521], [0.641, 3.31, 20.805], [10.003, 4.865, 22.894], [7.081, 1.538, 20.479], [2.027, 8.363, 22.7], [3.505, 10.117, 21.082], [6.356, 10.22, 20.975], [2.51, 0.077, 17.033], [7.275, 8.365, 22.695], [10.286, 7.501, 19.612], [10.001, 8.367, 22.888], [10.48, 8.196, 17.702], [2.03, 4.868, 22.707], [8.533, 8.366, 24.277], [3.282, 1.358, 24.285], [10.29, 2.214, 19.261], [5.643, 3.456, 16.446], [7.276, 4.873, 22.691], [3.089, 1.469, 20.603], [4.434, 10.108, 24.71], [4.334, 7.776, 16.587], [9.68, 10.116, 24.703], [8.53, 1.366, 24.274], [7.274, 1.366, 22.688], [0.719, 6.499, 21.11], [2.556, 8.347, 18.611], [10.002, 1.369, 22.89], [4.747, 1.359, 22.889], [0.803, 9.078, 20.214], [4.972, 8.408, 19.535], [4.752, 4.862, 22.897], [3.282, 8.357, 24.286], [5.997, 3.137, 21.065], [1.088, 9.935, 18.179], [8.53, 4.865, 24.277], [7.321, 3.952, 17.614], [5.864, 10.111, 23.178], [6.226, 4.984, 18.846], [9.02, 1.348, 20.405], [3.094, 4.717, 15.881], [2.026, 1.37, 22.7], [4.75, 8.359, 22.895], [6.0, 6.485, 21.135], [7.24, 6.617, 24.656], [7.929, 0.97, 14.05], [0.621, 6.616, 23.185], [5.869, 6.612, 23.183], [3.286, 4.859, 24.29], [9.484, 0.85, 15.589], [3.421, 6.329, 20.809], [4.14, 1.444, 18.915], [7.164, 2.249, 18.647], [0.568, 1.628, 14.749], [7.721, 7.934, 9.755], [5.81, 0.055, 16.324], [4.386, 9.729, 17.818], [2.424, 1.316, 13.534], [4.416, 4.158, 14.265], [0.954, 3.796, 14.944], [9.412, 7.293, 15.893], [8.368, 7.837, 19.687], [10.108, 0.796, 17.586], [6.148, 6.797, 16.584], [9.39, 3.995, 18.302], [0.32, 5.516, 16.345], [7.946, 5.794, 16.633], [3.47, 4.769, 18.778], [4.886, 8.993, 14.789], [3.97, 2.049, 15.101], [8.608, 4.179, 14.72], [9.497, 9.423, 15.253], [5.506, 5.793, 13.357], [3.399, 2.831, 17.256], [9.53, 10.122, 12.41], [2.909, 6.361, 17.356], [8.085, 2.468, 16.067]]}, "structure_after_r2SCAN": {"cell_angstrom": [10.5, 10.5, 30.0], "elements": "Si O O Si O O O O O O O O O O Si O O O O Si O Si O Si O O O Si O O Si O Si Si O O O O O Si O O Si Si Si Si Si O O O O O O Si Si O O O Si Si Si Si O O O O O O Si Si O O O O Hf O O Hf Hf O O Hf O O O O O Hf Hf O O Hf Hf O O Hf O O O O O Hf O O O Hf Hf Hf O O Hf O O O Hf O O O O O O O O Hf O Hf Hf Hf Hf O O O O O O O O Hf Hf Hf Hf O O O O Ag O Y Y Y Ag Y O O Ag O O O O Ag O Ag O O Y Ag Y O", "tags": "100111110011010010000000101011011001100100010100000110010011110011111001221221222221111112221121211121212221121212221122112211212111221212221111111111111111111111111111", "positions_angstrom": [[5.164, 5.039, 9.866], [6.033, 1.217, 6.324], [3.886, 8.082, 8.64], [0.154, 4.882, 17.432], [1.094, 3.28, 10.583], [7.489, 7.183, 11.869], [10.496, 0.987, 9.344], [6.395, 4.071, 10.326], [4.447, 2.524, 8.051], [1.002, 2.716, 5.287], [1.807, 5.64, 11.427], [5.949, 2.681, 13.385], [8.086, 0.843, 8.01], [1.492, 7.74, 9.787], [3.244, 1.565, 8.58], [6.092, 9.52, 7.856], [9.155, 6.314, 13.766], [9.304, 9.105, 8.059], [6.905, 5.936, 6.053], [1.547, 9.244, 5.891], [5.449, 5.414, 8.303], [9.769, 4.477, 8.52], [0.288, 3.91, 7.42], [2.596, 6.413, 6.014], [6.235, 0.387, 12.046], [10.462, 9.365, 5.612], [8.611, 9.988, 10.408], [6.982, 0.121, 7.026], [2.852, 3.468, 12.598], [3.716, 4.344, 10.198], [2.14, 1.703, 5.902], [8.614, 4.852, 11.617], [5.888, 6.902, 12.165], [4.805, 9.402, 8.827], [7.857, 9.764, 5.958], [8.861, 3.469, 9.396], [10.065, 7.092, 11.425], [8.753, 5.523, 7.83], [1.642, 5.239, 5.416], [2.383, 4.123, 11.18], [5.622, 3.816, 6.151], [9.032, 7.354, 5.995], [8.516, 5.862, 6.266], [6.985, 1.638, 12.686], [4.952, 2.414, 6.5], [1.032, 1.613, 10.475], [9.152, 8.893, 6.424], [4.192, 6.049, 5.994], [2.104, 0.169, 5.35], [2.278, 7.878, 5.309], [9.487, 4.816, 5.405], [2.641, 1.531, 10.051], [0.9, 0.957, 11.913], [5.515, 5.344, 6.667], [2.284, 7.912, 8.391], [5.176, 9.458, 10.36], [2.138, 6.531, 7.569], [2.01, 1.713, 7.538], [9.163, 0.039, 9.032], [0.759, 6.485, 10.51], [8.85, 6.345, 12.208], [7.927, 3.7, 10.708], [3.814, 0.082, 8.418], [1.738, 9.137, 7.494], [0.125, 5.484, 9.448], [7.931, 2.345, 11.583], [5.284, 6.433, 10.714], [3.701, 10.402, 12.595], [5.017, 9.848, 11.92], [0.465, 4.179, 5.83], [3.65, 2.209, 5.552], [5.343, 8.381, 12.618], [7.04, 10.349, 24.347], [1.792, 3.338, 24.364], [6.494, 8.477, 20.264], [1.792, 10.342, 24.352], [4.235, 6.835, 24.413], [2.778, 8.515, 20.357], [5.664, 3.338, 22.873], [9.479, 3.342, 24.41], [7.039, 3.345, 24.34], [0.419, 10.343, 22.88], [9.481, 6.845, 24.404], [1.103, 3.564, 17.526], [0.716, 5.968, 18.533], [1.276, 1.272, 19.239], [3.229, 3.682, 20.635], [6.113, 1.936, 15.37], [4.826, 5.083, 20.09], [1.792, 6.845, 24.363], [4.235, 3.333, 24.408], [0.421, 3.344, 22.889], [1.777, 5.107, 20.249], [0.466, 3.534, 20.524], [9.804, 5.093, 22.595], [6.891, 1.765, 20.173], [1.828, 8.59, 22.4], [3.311, 10.336, 20.799], [6.174, 10.451, 20.661], [2.323, 0.214, 16.704], [7.076, 8.592, 22.395], [10.104, 7.734, 19.337], [9.802, 8.594, 22.589], [10.314, 8.44, 17.434], [1.831, 5.095, 22.407], [8.334, 8.593, 23.977], [3.084, 1.585, 23.986], [10.126, 2.443, 18.983], [5.596, 3.763, 16.141], [7.078, 5.1, 22.391], [2.906, 1.689, 20.346], [4.235, 10.335, 24.411], [4.212, 7.984, 16.367], [9.481, 10.343, 24.403], [8.331, 1.593, 23.974], [7.075, 1.594, 22.389], [0.553, 6.745, 20.823], [2.372, 8.565, 18.36], [9.803, 1.596, 22.59], [4.548, 1.586, 22.589], [0.597, 9.313, 19.946], [4.78, 8.618, 19.283], [4.553, 5.089, 22.598], [3.084, 8.585, 23.986], [5.811, 3.358, 20.768], [0.929, 10.149, 17.923], [8.331, 5.093, 23.978], [7.208, 4.233, 17.372], [5.665, 10.339, 22.878], [6.076, 5.224, 18.586], [8.834, 1.608, 20.115], [2.989, 4.931, 15.644], [1.828, 1.598, 22.401], [4.551, 8.587, 22.595], [5.828, 6.721, 20.844], [7.041, 6.844, 24.357], [7.733, 1.063, 14.008], [0.422, 6.844, 22.886], [5.67, 6.839, 22.883], [3.087, 5.086, 23.991], [9.408, 1.071, 15.364], [3.25, 6.542, 20.549], [3.982, 1.635, 18.66], [6.976, 2.493, 18.341], [0.474, 1.876, 14.586], [7.654, 8.063, 9.673], [5.824, 0.232, 16.257], [4.202, 9.933, 17.574], [2.392, 1.343, 13.56], [4.384, 4.288, 14.137], [0.978, 4.049, 14.667], [9.3, 7.525, 15.66], [8.189, 8.069, 19.393], [9.934, 0.991, 17.343], [6.047, 7.036, 16.504], [9.274, 4.22, 18.024], [0.239, 5.778, 16.092], [7.883, 6.082, 16.486], [3.333, 5.018, 18.504], [5.5, 9.142, 14.748], [3.925, 2.185, 15.059], [8.618, 4.342, 14.574], [9.53, 9.643, 14.886], [5.602, 5.85, 13.299], [3.29, 3.109, 17.087], [9.524, 9.975, 12.497], [2.746, 6.611, 17.072], [8.03, 2.705, 15.864]]}, "run_times": ["melt and quench of 2 cells with the learned potential PET-MAD, 64 runs (168 atoms): 2,908 to 5,626 s each on 4 vCPUs (AMD EPYC, Intel Xeon).", "r²SCAN relaxation, 120 runs (168 atoms): 112 to 866 s each on 16 vCPUs (AMD EPYC, Intel Xeon).", "HSE06 single point, 4 runs (168 atoms): 666 to 1,757 s each on 16 vCPUs (AMD EPYC, Intel Xeon)."]}